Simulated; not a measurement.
{"formula": "Co2ZnIn", "space_group": "Pmmm", "property": "magnetocrystalline anisotropy and orbital moments", "method": {"name": "r²SCAN with spin–orbit coupling, in the projected form, by second variation, summed by tetrahedra", "program": "dft", "known_error": "On 20 ferromagnetic metals in our tests, given their measured structures and orders, it had the measured easy direction for 16 and the anisotropy constant within a factor of two for 10, but another order can reverse its sign. r²SCAN has no unique form for spins that can tilt. On 60 random magnets with small cells, in the DFT code but with smearing, older PAW data and coarser k-meshes, the spin–orbit part in its multicollinear form, which we trust less, differed from the projected form's by a median of 21%, and had the other sign for 6. In the projected form, second variation came within 10% of self-consistent runs for 56 of the 58 of those that had both."}, "notes": ["An element's sites are numbered as they come in the structure.", "The remaining notes are on the crystal's structure and ground state.", "r²SCAN puts the magnetic metals Cr, Fe and Co too low in energy beside many of their compounds, so one that has been made can seem unstable, most of all where that element is among its competing phases.", "r²SCAN can give a metal moments that are too large, or that the real one lacks, and can choose the wrong order."], "caution": "Some of these results are doubtful; see the notes after them.", "structure": {"cell": {"a": 2.879, "b": 3.391, "c": 5.778}, "sites": [["Co", "2q", 0, 0, 0.2246], ["Zn", "1f", 0.5, 0.5, 0], ["In", "1h", 0.5, 0.5, 0.5]], "relaxed_in": "r²SCAN", "starting_structure": "a calculated one from the Alexandria database"}, "values": {"anisotropy_constant_MJ_per_m3": 0.035, "anisotropy_energy_meV_per_magnetic_atom": 0.0062, "hard_axis": "b", "direction_is_clear_of_the_k_point_error": false, "spin_magnetisation_T": 0.64, "orbital_moments_μB": {"spins along a": {"Co": 0.073, "In": -0.001}, "spins along c": {"Co": 0.073, "In": -0.002}}}, "ground_state": {"method": "r²SCAN", "program": "dft", "energy_above_hull_meV_per_atom": 180, "magnetic_order": "ferromagnetic", "kind_of_order_is_decided_in_this_method": false}, "notes_on_the_results": {"notes": ["Spin–orbit coupling is added to the collinear state by second variation. In r²SCAN the spin moments within atomic spheres are Co 1.64, Zn −0.04 μB.", "The easiest direction comes out as a. Spins along c cost 0.006 meV per magnetic atom more, and along b, the hardest, 0.456. The barrier between the first two is K = 0.035 MJ/m³, to within about 0.030 from the k-points and how they are summed. K is too near its error, so which direction is easier isn't settled.", "In meV per magnetic atom, the energy along c less that along a is made of +0.0066 from spin–orbit coupling in second variation with smearing, +0.0004 from removing the smearing and −0.0007 from the dipolar fields between the atoms (without a sample's shape). Half the change in each element's spin–orbit energy is Co −0.0018, Zn −0.0024, In +0.0109. That splits what two elements cause together equally between them, and would add up to the first part if second order were exact.", "Orbital moments are means over a site's atoms, projected on orthogonalised (Löwdin) atomic orbitals, in second variation, and positive where parallel to the atom's spin.", "The anisotropy field 2|K|/M would be 0.138 T and the hardness 0.33, but no field, magnetic hardness or energy product is given as a value, since K's sign isn't settled.", "The dipolar part is summed over the spin density of the run without spin–orbit coupling. It leaves out each atom's field on itself, taking an atom to be all the points that lie nearest to it. With touching spheres as the atoms, it would be −0.0009 meV per magnetic atom, in place of −0.0007.", "In its projected form, r²SCAN sees the spin density only along the direction that is being tested, so a tilt of the spins away from that direction has no exchange field.", "The finest k-mesh has 3,456 points. The directions' energies are summed on it by tetrahedra, which have no smearing but converge more slowly with the k-mesh. The density, the spin and orbital moments and the elements' shares have a Gaussian smearing of 0.1 eV. The PAW data and the cutoff, of 561 eV, are the defaults of the DFT code.", "The anisotropy is for 0 K, and includes the dipolar energy. We haven't tested the orbital moments against measurements. The anisotropy belongs to the distorted crystal, and can be quite different in space group P4/mmm, with which the relaxation began.", "The remaining notes are on the crystal's structure and ground state.", "The crystal's relaxation began in space group P4/mmm with 4 atoms in the primitive cell, and didn't keep that symmetry.", "The magnetic order is undecided, since an order that lay near or below parallel spins in rougher runs has no final run on this structure."]}, "run_times": {"this_property": ["r²SCAN single point (8 atoms, 432 k-points, spin-polarised): 22 s on 4 vCPUs (Intel Xeon).", "NumPy and SciPy, dipolar sum over the spin density: 2 s on 4 vCPUs (Intel Xeon).", "r²SCAN single point with force-theorem magnetic anisotropy, continued from the converged state (8 atoms, 432 k-points, 3,456-point k-mesh for the non-self-consistent bands, spin-polarised): 4.3 min on 4 vCPUs (Intel Xeon).", "Together these used 19 vCPU-minutes."]}}